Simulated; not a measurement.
{"formula": "ZrNiCuAl", "space_group": "P6_3mc", "property": "relaxed structure and formation energy", "method": {"name": "r²SCAN", "program": "dft", "known_error": "On magnetic metals in our tests, it missed measured formation enthalpies by 0.08 eV per atom and volumes by 2% on average. Its competing phases and elements may have used any of our builds. Put on one zero, their energies agreed within 0.13 meV per atom in nine of ten, but about one magnetic run in fifty ended in another state."}, "notes": ["A learned potential took the relaxation's first steps, and DFT finished it. No distortion of lower symmetry was looked for, except any that an order of spins or orbitals brings, so the crystal may be unstable against one.", "The hull is built from a list of measured and predicted phases of these elements, in the same method. Most of those were relaxed by a learned potential and then loosely by DFT, which in a few left the potential's cell as it was.", "In our tests the cohesive energies of 22 transition metals missed by 0.4 eV per atom on average, and a compound carries its elements' errors in proportion.", "The states at the Fermi level are averaged over about 0.1 eV.", "The formation energy is relative to ω-Zr (lower in r²SCAN than its usual form), ferromagnetic fcc Ni, fcc Cu and fcc Al.", "Our list of phases has no other structure of this formula, so none was compared."], "caution": "Some of these results are doubtful; see the notes after them.", "values": {"formation_energy_eV_per_atom": -0.52, "energy_above_hull_meV_per_atom": 8, "cohesive_energy_eV_per_atom": 4.98, "band_gap_eV": 0.0, "states_at_fermi_level_per_eV_per_atom": 0.52, "unenhanced_sommerfeld_coefficient_mJ_per_K2_per_mol_of_atoms": 1.22, "density_g_per_cm3": 6.71, "volume_Å3_per_atom": 14.87, "magnetic_order": "ferromagnetic", "kind_of_order_is_decided_in_this_method": false, "net_moment_μB_per_formula_unit": 0.18, "dimensions_of_bonding": 3, "is_polar": true, "nearest_neighbours_Å": {"Ni–Al": 2.46, "Cu–Al": 2.52, "Zr–Cu": 2.66}, "neighbours": {"Zr": "4 Cu (1 at 2.66 and 3 at 2.74 Å), 4 Ni (1 at 2.67 and 3 at 2.74 Å) and 6 Al (3 at 3.05 and 3 at 3.19 Å)", "Ni": "3 Al at 2.46 Å, 4 Cu (1 at 2.65 and 3 at 2.74 Å) and 4 Zr (1 at 2.67 and 3 at 2.74 Å)", "Cu": "3 Al at 2.52 Å, 4 Ni (1 at 2.65 and 3 at 2.74 Å) and 4 Zr (1 at 2.66 and 3 at 2.74 Å)", "Al": "3 Ni at 2.46 Å, 3 Cu at 2.52 Å and 6 Zr (3 at 3.05 and 3 at 3.19 Å)"}, "shortest_distances_of_other_pairs_Å": {"Al–Al": 3.99}, "lowest_mixture_of_other_formulas": [{"formula": "Zr2Ni3CuAl2", "space_group": "P3m1", "share_of_atoms": 0.525, "formation_energy_eV_per_atom": -0.584, "structure_is_from": "OQMD"}, {"formula": "Zr6Cu16Al7", "space_group": "Fm-3m", "share_of_atoms": 0.272, "formation_energy_eV_per_atom": -0.39, "structure_is_from": "the Materials Project"}, {"formula": "ZrNiAl", "space_group": "P-62m", "share_of_atoms": 0.159, "formation_energy_eV_per_atom": -0.677, "structure_is_from": "the Materials Project"}, {"formula": "Zr14Cu51", "space_group": "P-6", "share_of_atoms": 0.044, "formation_energy_eV_per_atom": -0.176, "structure_is_from": "the Materials Project"}], "energy_above_that_mixture_meV_per_atom": 8}, "structure": {"cell": {"a": 4.148, "c": 7.983}, "sites": [["Zr", "2b", "1/3", "2/3", 0], ["Ni", "2b", "1/3", "2/3", 0.334], ["Cu", "2b", "1/3", "2/3", 0.6666], ["Al", "2a", 0, 0, 0.2639]], "relaxed_in": "r²SCAN", "before_relaxation": {"source": "a calculated one from the Open Quantum Materials Database", "space_group": "P6_3mc", "cell": {"a": 4.181, "c": 8.004}, "sites": [["Zr", "2b", "1/3", "2/3", 0], ["Ni", "2b", "1/3", "2/3", 0.3338], ["Cu", "2b", "1/3", "2/3", 0.6652], ["Al", "2a", 0, 0, 0.2628]]}}, "notes_on_the_results": {"notes": ["The magnetic order is undecided, since the lowest states are too close to rank with confidence. DFT often gives a metal weak moments that the real one lacks, so this one's may not be real."]}, "run_times": {"relaxation_and_ground_state": ["The learned potential PET-OMat, first guess at the structure, which DFT may not use (8 atoms): 10 s on 4 vCPUs (AMD EPYC).", "r²SCAN single point, 9 runs (8 atoms): from 10 s (405 k-points, light settings) to 47 s (1,008 k-points, spin-polarised) on 4 vCPUs (Intel Xeon), summing to 3.6 min.", "r²SCAN single point, 3 runs (16 atoms, spin-polarised, light settings): from 13 s (243 k-points) to 24 s (250 k-points) on 16 vCPUs (AMD EPYC), summing to 52 s.", "r²SCAN relaxation (8 atoms, 405 k-points, spin-polarised, 5 steps): 10 s on 16 vCPUs (AMD EPYC).", "r²SCAN single point with band energies (8 atoms, 1,008 k-points, bands at 168 k-points, spin-polarised): 16 s on 16 vCPUs (AMD EPYC).", "Together these used 36 vCPU-minutes."]}}